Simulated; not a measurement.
{"fragment": "CHCHCHCHCH", "formula": "C5H5", "face": "NiSi₂(111)", "about": "Part of a network of reactions for the thermal atomic layer deposition of NiSi2 on itself. The slab was cut from the crystal at rev-vdW-DF2's lattice (a = 5.437 Å), and is 10.9 Å thick, with its lowest 50% of atoms held and Si outermost. In rev-vdW-DF2 it had the lowest surface energy of 18 endings of 9 low-index faces that aren't polar, each in its smallest cell, at chemical potentials midway between those of the film's equilibria with its two neighbouring solids. In rev-vdW-DF2's tests of this slab with Cl, CO and an adatom, a finer k-mesh than the energies' moved an energy of adsorption by up to 0.02 eV (2.5%), a wider cell (where the site was the same) by 0.009 eV (1.1%), and more held layers by 0.01 eV (1.2%), where the percentages are of those energies' mean size.", "method": "Plane-wave PAW DFT. rev-vdW-DF2 made the structures and vibrations, from starts that learned potentials proposed, and r²SCAN+rVV10, optB88-vdW and RPBE are single points on those structures. optB88-vdW is close kin to rev-vdW-DF2, so their agreement shows little, and RPBE has no dispersion, so it binds large fragments too weakly. A star marks what is adsorbed. Each fragment is alone in its cell on a clean face, where a film that grows is crowded and rough. Energies are electronic, with no zero-point energy unless they say so. The slab is Ni36Si72, with its lowest 54 atoms held, in a cell of 1.15 nm² by 27.5 Å, with a dipole correction. Its k-mesh is 2×2 shifted for structures and 3×3 shifted for energies, which are extrapolated from a Gaussian smearing of 0.2 eV. Each energy had a search for lower electronic states. rev-vdW-DF2's also tested for a magnet, and the other methods have spin only where it found one. Free molecules and solids were relaxed in rev-vdW-DF2 too, in cells and meshes of their own, and each method has one cutoff for them and the slab. Atoms count as bonded within 1.22 times the sum of their covalent radii plus 0.1 Å, and hollows of different stacking aren't told apart. Wavenumbers are with the slab held still, so by the reduced mass the stretch of a bond to one of its atoms is too low, by up to about half where that atom is much the lighter.", "search": "The learned potential PET-MAD relaxed 112 starts, which were made by docking it at random sites. It then tried 96 changes to the lowest. Another learned potential relaxed 144 more starts. DFT relaxed 5 of the proposed structures.", "known_errors": ["Against 9 binding energies of H, O and small molecules on Ru, Rh and Ir, derived from measurements, the mean absolute error was 0.33 eV (29% of the mean size) in rev-vdW-DF2, 0.49 (43%) in r²SCAN+rVV10, 0.33 (29%) in optB88-vdW and 0.29 (25%) in RPBE. In rev-vdW-DF2, all of them were too strong. RPBE's error is mostly that of NH₃ and two alkanes, which it binds too weakly or not at all. In rev-vdW-DF2, 7 differences between them of over 0.2 eV (0.61 on average) were 25% off, and 100% had the right sign. So rev-vdW-DF2 missed our pass mark (0.2 eV and 25%, with differences under 50% off and 85% right in sign). Trends between faces are barely tested. No measured case had a halogen, a precursor or a large ligand, or was on Mo or a compound.", "A random 75 early fragments were searched again, about three times as hard and from another seed. In rev-vdW-DF2 that found a state over 0.1 eV lower (3% of a mean formation energy) in 6 of them, by at most 0.8 eV. The larger ones among them had had about 50 to 65 starts on PET-MAD, where later ones have 112."], "first_starts_that_became_something_else_on_PET-MAD": {"cyclo[CH(CHCH)CHCH]*": 3, "(Cp)*": 3, "cyclo[CH(CH)CHCHCH]*": 2, "CHCHCHCCH* + H*": 1, "others": 1}, "formation_energy_eV": {"reaction": "5 CH4(g) → CHCHCHCHCH* + 7.5 H2(g)", "rev-vdW-DF2": 5.63, "r²SCAN+rVV10": 6.15, "optB88-vdW": 5.49, "RPBE": 7.04, "range": "1.55 eV, 26% of their mean size (0.66 eV without RPBE)", "signs": "agree"}, "in_rev-vdW-DF2": {"bonded": "C to 1 Si (×3)", "bonds_to_the_slab_Å": {"C1–Si(s)": [1.87], "C5–Si(s)": [1.96], "C9–Si(s)": [1.87]}, "own_bonds_Å": {"C1–C3": 1.35, "C3–C5": 1.52, "C5–C7": 1.52, "C7–C9": 1.35}, "bader_charge_e": -1.9, "bader_charges_e": {"C1": -0.71, "C3": -0.03, "C5": -0.55, "C7": -0.03, "C9": -0.71}, "work_function_eV": {"clean": 4.74, "with_it": 4.26}, "largest_move_of_a_slab_atom_Å": 0.28, "poses_and_their_eV_above_it_on_the_structures_mesh": [["C to 1 Si (×3)", 0.0], ["C to 1 Si (×3)", 0.09], ["C to 1 Si; C to 1 Ni and 1 Si", 0.12], ["C to 1 Ni and 1 Si; C to 1 Si (×3)", 0.33]], "structure_Å": "C1 0.00 0.00 1.76; H2 0.80 -0.45 2.36; C3 -0.69 1.01 2.34; H4 -0.37 1.28 3.36; C5 -1.91 1.79 1.89; H6 -1.91 2.72 2.49; C7 -3.13 1.00 2.34; H8 -3.45 1.27 3.36; C9 -3.82 -0.01 1.76; H10 -4.62 -0.46 2.36; Si(s) -0.02 -0.59 -0.02; Si(s) -1.90 2.50 0.06; Si(s) -3.78 -0.59 -0.02"}, "run_times": ["a search for a fragment's poses with the learned potential PET-MAD (118 atoms): 1,222 s on 16 vCPUs (AMD EPYC).", "relaxations with a learned potential, and not DFT (118 atoms): 32 s on one shared H100.", "rev-vdW-DF2 relaxation of a slab, 6 runs (108 to 118 atoms): 33 to 297 s each on 16 vCPUs (AMD EPYC).", "rev-vdW-DF2 single point on a slab, with a search for lower electronic states, 3 runs (108 to 118 atoms): 26 to 376 s each on 16 vCPUs (AMD EPYC).", "r²SCAN+rVV10 single point on a slab, with a search for lower electronic states, 2 runs (108 to 118 atoms): 128 to 160 s each on 16 vCPUs (AMD EPYC).", "optB88-vdW single point on a slab, with a search for lower electronic states, 2 runs (108 to 118 atoms): 47 to 60 s each on 16 vCPUs (AMD EPYC).", "RPBE single point on a slab, with a search for lower electronic states, 2 runs (108 to 118 atoms): 45 to 59 s each on 16 vCPUs (AMD EPYC).", "rev-vdW-DF2 force constants of an adsorbate by finite differences in the DFT code, 2 runs (118 atoms): 593 to 607 s each on 16 vCPUs (AMD EPYC)."]}